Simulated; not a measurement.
{"series": "β-hydride elimination, as the face changes (reaction: C₂H₅* → H* + C₂H₄(g); crystal: GaAs; cover of the other sites: none; other atom's group: nothing)", "what_changes": "the face", "about": "These values are gathered from the members' own records, and the series may have further members that aren't given here. A pair of members is compared in the methods that have both. The methods disagree on it if two put it in opposite orders, each by more than any stated margin, and it's otherwise too close to tell if one is within that margin. Signs are counted likewise. A percentage is null where the mean size is within the margin. Agreement between methods doesn't show that they're right.", "quantities": [{"quantity": "the barrier from the lowest earlier minimum on the surface to the saddle, in eV", "methods_and_checks": ["Plane-wave PAW DFT on slabs in the DFT code, with no zero-point terms. A learned potential proposed the structures, r²SCAN+rVV10 converged them, and any other method is a single point on those. Too few measurements were found to check this sort of step. Against 2 barriers to ethylene's leaving from ethyl groups on Si(001), with and without Ge, with zero-point terms added and the lowest of our mechanisms for each, r²SCAN+rVV10 was off by 0.06 eV on average (3% of their mean size), and too high in 1. On the same structures the error was 0.17 eV (9%) in HSE06-D3(BJ), 0.16 eV (8%) in rev-vdW-DF2, 0.59 eV (31%) in RPBE. Both references rest on desorption peaks with an assumed prefactor, and are uncertain by about 15%. RPBE has no dispersion term, so can put a state that dispersion binds, as it does a large adsorbed molecule, far too high. The methods' agreement is therefore also counted without it."], "members": [{"member": "(001)-c(4×4)α, at the two atoms of one dimer (Ga–C₂H₅ and bare As)", "note": "Its own record lists a doubt. The program warned of one of its states in HSE06-D3(BJ).", "r²SCAN+rVV10": 1.67, "HSE06-D3(BJ)": 1.77, "rev-vdW-DF2": 1.61, "RPBE": 1.65}, {"member": "(001)-c(4×4)β, at the two atoms of one dimer (As–C₂H₅ and bare As)", "note": "Only a part of the step has a saddle."}, {"member": "(001)-β2(2×4), at the two atoms of one dimer (As–C₂H₅ and bare As)", "note": "Only a part of the step has a saddle."}, {"member": "(110), at two bonded surface atoms (Ga–C₂H₅ and bare As)", "r²SCAN+rVV10": 1.48, "HSE06-D3(BJ)": 1.52, "rev-vdW-DF2": 1.55, "RPBE": 1.63}, {"member": "(111)A-2×2, at two bonded surface atoms (Ga–C₂H₅ and bare As)", "r²SCAN+rVV10": 1.74, "HSE06-D3(BJ)": 1.88, "rev-vdW-DF2": 1.64, "RPBE": 1.74}, {"member": "(111)B-2×2, at two atoms of one trimer (As–C₂H₅ and bare As)", "note": "Only a part of the step has a saddle."}], "agreement": {"margin": 0.03, "all methods but RPBE": {"on_each_member's_sign": {"agree": 3, "disagree": 0}, "on_each_pair's_order": {"agree": 2, "disagree": 0, "too_close_to_tell": 1}}, "all methods": {"on_each_member's_sign": {"agree": 3, "disagree": 0}, "on_each_pair's_order": {"agree": 1, "disagree": 0, "too_close_to_tell": 2}}, "HSE06-D3(BJ) against r²SCAN+rVV10": {"on_each_member's_sign": {"agree": 3, "disagree": 0}, "on_each_pair's_order": {"agree": 3, "disagree": 0}, "mean_difference": 0.0933, "mean_absolute_difference_as_percent_of_the_mean_size": 5.7, "mean_absolute_difference_in_changes_between_members_as_percent_of_their_mean_size": 38.5}, "rev-vdW-DF2 against r²SCAN+rVV10": {"on_each_member's_sign": {"agree": 3, "disagree": 0}, "on_each_pair's_order": {"agree": 2, "disagree": 0, "too_close_to_tell": 1}, "mean_difference": -0.03, "mean_absolute_difference_as_percent_of_the_mean_size": 4.7, "mean_absolute_difference_in_changes_between_members_as_percent_of_their_mean_size": 65.4}, "RPBE against r²SCAN+rVV10": {"on_each_member's_sign": {"agree": 3, "disagree": 0}, "on_each_pair's_order": {"agree": 2, "disagree": 0, "too_close_to_tell": 1}, "mean_difference": 0.0433, "mean_absolute_difference_as_percent_of_the_mean_size": 3.5, "mean_absolute_difference_in_changes_between_members_as_percent_of_their_mean_size": 65.4}}}, {"quantity": "the largest rise on the whole way from the reactants to the products, any desorption included, in eV", "methods_and_checks": ["Plane-wave PAW DFT on slabs in the DFT code, with no zero-point terms. A learned potential proposed the structures, r²SCAN+rVV10 converged them, and any other method is a single point on those. Too few measurements were found to check this sort of step. Against 2 barriers to ethylene's leaving from ethyl groups on Si(001), with and without Ge, with zero-point terms added and the lowest of our mechanisms for each, r²SCAN+rVV10 was off by 0.06 eV on average (3% of their mean size), and too high in 1. On the same structures the error was 0.17 eV (9%) in HSE06-D3(BJ), 0.16 eV (8%) in rev-vdW-DF2, 0.59 eV (31%) in RPBE. Both references rest on desorption peaks with an assumed prefactor, and are uncertain by about 15%. RPBE has no dispersion term, so can put a state that dispersion binds, as it does a large adsorbed molecule, far too high. The methods' agreement is therefore also counted without it."], "members": [{"member": "(001)-c(4×4)α, at the two atoms of one dimer (Ga–C₂H₅ and bare As)", "note": "Its own record lists a doubt. The program warned of one of its states in HSE06-D3(BJ).", "r²SCAN+rVV10": 1.84, "HSE06-D3(BJ)": 1.85, "rev-vdW-DF2": 1.73, "RPBE": 1.65}, {"member": "(001)-c(4×4)β, at the two atoms of one dimer (As–C₂H₅ and bare As)", "note": "Its own record lists a doubt. One of its bonds parts where no saddle was located, so its value may be too low.", "r²SCAN+rVV10": 1.89, "HSE06-D3(BJ)": 2.03, "rev-vdW-DF2": 1.86, "RPBE": 1.66}, {"member": "(001)-β2(2×4), at the two atoms of one dimer (As–C₂H₅ and bare As)", "note": "Its own record lists a doubt. One of its bonds parts where no saddle was located, so its value may be too low.", "r²SCAN+rVV10": 1.62, "HSE06-D3(BJ)": 1.7, "rev-vdW-DF2": 1.69, "RPBE": 1.74}, {"member": "(110), at two bonded surface atoms (Ga–C₂H₅ and bare As)", "r²SCAN+rVV10": 1.53, "HSE06-D3(BJ)": 1.6, "rev-vdW-DF2": 1.55, "RPBE": 1.63}, {"member": "(111)A-2×2, at two bonded surface atoms (Ga–C₂H₅ and bare As)", "r²SCAN+rVV10": 1.74, "HSE06-D3(BJ)": 1.88, "rev-vdW-DF2": 1.64, "RPBE": 1.74}, {"member": "(111)B-2×2, at two atoms of one trimer (As–C₂H₅ and bare As)", "note": "Other bonds changed too, so its value isn't this step's."}], "agreement": {"margin": 0.03, "all methods but RPBE": {"on_each_member's_sign": {"agree": 5, "disagree": 0}, "on_each_pair's_order": {"agree": 8, "disagree": 1, "too_close_to_tell": 1}}, "all methods": {"on_each_member's_sign": {"agree": 5, "disagree": 0}, "on_each_pair's_order": {"agree": 2, "disagree": 5, "too_close_to_tell": 3}}, "HSE06-D3(BJ) against r²SCAN+rVV10": {"on_each_member's_sign": {"agree": 5, "disagree": 0}, "on_each_pair's_order": {"agree": 9, "disagree": 0, "too_close_to_tell": 1}, "mean_difference": 0.088, "mean_absolute_difference_as_percent_of_the_mean_size": 5.1, "mean_absolute_difference_in_changes_between_members_as_percent_of_their_mean_size": 35.1}, "rev-vdW-DF2 against r²SCAN+rVV10": {"on_each_member's_sign": {"agree": 5, "disagree": 0}, "on_each_pair's_order": {"agree": 9, "disagree": 1}, "mean_difference": -0.03, "mean_absolute_difference_as_percent_of_the_mean_size": 3.8, "mean_absolute_difference_in_changes_between_members_as_percent_of_their_mean_size": 51.1}, "RPBE against r²SCAN+rVV10": {"on_each_member's_sign": {"agree": 5, "disagree": 0}, "on_each_pair's_order": {"agree": 2, "disagree": 4, "too_close_to_tell": 4}, "mean_difference": -0.04, "mean_absolute_difference_as_percent_of_the_mean_size": 7.4, "mean_absolute_difference_in_changes_between_members_as_percent_of_their_mean_size": 105.3}}}, {"quantity": "the reaction energy, in eV", "methods_and_checks": ["Plane-wave PAW DFT on slabs in the DFT code, with no zero-point terms. A learned potential proposed the structures, r²SCAN+rVV10 converged them, and any other method is a single point on those. Too few measurements were found to check this sort of step. Against 2 barriers to ethylene's leaving from ethyl groups on Si(001), with and without Ge, with zero-point terms added and the lowest of our mechanisms for each, r²SCAN+rVV10 was off by 0.06 eV on average (3% of their mean size), and too high in 1. On the same structures the error was 0.17 eV (9%) in HSE06-D3(BJ), 0.16 eV (8%) in rev-vdW-DF2, 0.59 eV (31%) in RPBE. Both references rest on desorption peaks with an assumed prefactor, and are uncertain by about 15%. RPBE has no dispersion term, so can put a state that dispersion binds, as it does a large adsorbed molecule, far too high. The methods' agreement is therefore also counted without it."], "members": [{"member": "(001)-c(4×4)α, at the two atoms of one dimer (Ga–C₂H₅ and bare As)", "note": "Its own record lists a doubt. The program warned of one of its states in HSE06-D3(BJ).", "r²SCAN+rVV10": 1.58, "HSE06-D3(BJ)": 1.69, "rev-vdW-DF2": 1.44, "RPBE": 1.07}, {"member": "(001)-c(4×4)β, at the two atoms of one dimer (As–C₂H₅ and bare As)", "note": "Its own record lists a doubt.", "r²SCAN+rVV10": 1.49, "HSE06-D3(BJ)": 1.58, "rev-vdW-DF2": 1.33, "RPBE": 0.87}, {"member": "(001)-β2(2×4), at the two atoms of one dimer (As–C₂H₅ and bare As)", "note": "Its own record lists a doubt.", "r²SCAN+rVV10": 1.5, "HSE06-D3(BJ)": 1.63, "rev-vdW-DF2": 1.4, "RPBE": 1.06}, {"member": "(110), at two bonded surface atoms (Ga–C₂H₅ and bare As)", "r²SCAN+rVV10": 1.53, "HSE06-D3(BJ)": 1.6, "rev-vdW-DF2": 1.36, "RPBE": 0.99}, {"member": "(111)A-2×2, at two bonded surface atoms (Ga–C₂H₅ and bare As)", "r²SCAN+rVV10": 1.52, "HSE06-D3(BJ)": 1.62, "rev-vdW-DF2": 1.38, "RPBE": 1.02}, {"member": "(111)B-2×2, at two atoms of one trimer (As–C₂H₅ and bare As)", "note": "Other bonds changed too, so its value isn't this step's."}], "agreement": {"margin": 0.03, "all methods but RPBE": {"on_each_member's_sign": {"agree": 5, "disagree": 0}, "on_each_pair's_order": {"agree": 4, "disagree": 0, "too_close_to_tell": 6}}, "all methods": {"on_each_member's_sign": {"agree": 5, "disagree": 0}, "on_each_pair's_order": {"agree": 3, "disagree": 0, "too_close_to_tell": 7}}, "HSE06-D3(BJ) against r²SCAN+rVV10": {"on_each_member's_sign": {"agree": 5, "disagree": 0}, "on_each_pair's_order": {"agree": 4, "disagree": 0, "too_close_to_tell": 6}, "mean_difference": 0.1, "mean_absolute_difference_as_percent_of_the_mean_size": 6.6, "mean_absolute_difference_in_changes_between_members_as_percent_of_their_mean_size": 66.7}, "rev-vdW-DF2 against r²SCAN+rVV10": {"on_each_member's_sign": {"agree": 5, "disagree": 0}, "on_each_pair's_order": {"agree": 4, "disagree": 0, "too_close_to_tell": 6}, "mean_difference": -0.142, "mean_absolute_difference_as_percent_of_the_mean_size": 9.3, "mean_absolute_difference_in_changes_between_members_as_percent_of_their_mean_size": 76.2}, "RPBE against r²SCAN+rVV10": {"on_each_member's_sign": {"agree": 5, "disagree": 0}, "on_each_pair's_order": {"agree": 4, "disagree": 0, "too_close_to_tell": 6}, "mean_difference": -0.522, "mean_absolute_difference_as_percent_of_the_mean_size": 34.3, "mean_absolute_difference_in_changes_between_members_as_percent_of_their_mean_size": 190.5}}}]}